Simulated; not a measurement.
{"formula": "Y2OBr3", "space_group": "C2/m", "property": "orbital make-up of the electronic states", "method": {"name": "r²SCAN+rVV10, with Löwdin's projections of the states", "program": "our DFT code", "known_error": "In our tests on 61 crystals, our DFT code and VASP agreed within 0.05 eV on a centre and 1 point on a share nine times in ten, but another choice of orbitals often changes a share by 10 to 60% of itself, and typically moves a centre by 0.1 eV, or by 0.3 for an early metal's d and 0.7 for a metal's p."}, "notes": ["Our DFT code projects the states on free atoms' orbitals, made orthogonal by Löwdin's method, and our own script averages over energy, so counts and shares are approximate.", "A shell's centre is the mean energy of the middle 80% of its filled states, over all its element's atoms, and its marks are the means around their 10% and 90% points. Its count includes its share of the bonds, so a formally empty shell has one too.", "What a shell has below the lowest energy that is counted, as in the 2s bands of N, O and F, is left out, so its count can be short.", "Energies are from the valence-band top, and states are counted down to −12 eV. A shell may have gaps between its marks, so its centre is a mean and needn't be a level. Weight in a distant band can pull a mark far out, and the centre too.", "The shares of the highest filled and the lowest empty state are means over any states that are degenerate with them. Those within 0.3 eV can differ, since a flatter band nearby can outweigh that state.", "The rest of the states lies in shells that aren't named, such as most elements' outer s, or in no orbital, as between the atoms. Most metals' empty p shells aren't projected on, so their neighbours' counts and shares take in part of that weight.", "The d shell of Y is wide enough to take in part of the neighbours' states, so its weight in the filled states can be too high.", "These states are calculated without spin–orbit coupling, which would split Br 4p.", "The remaining notes are on the crystal's structure and ground state.", "The gap of a halide in r²SCAN+rVV10 is typically 25 to 35% too narrow, by our tests."], "values": {"filled_shells": {"Y 4d": {"electrons_per_atom": 1.5, "centre_eV": -4.3, "lower_mark_eV": -6.3, "upper_mark_eV": -0.1}, "O 2p": {"electrons_per_atom": 4.9, "centre_eV": -5.59, "lower_mark_eV": -6.4, "upper_mark_eV": -4.3}, "Br 4p": {"electrons_per_atom": 5.4, "centre_eV": -4.71, "lower_mark_eV": -6.1, "upper_mark_eV": -3.5}}, "shares_within_0.3_eV_of_the_valence_band_top_percent": {"Y 4d": 73, "Br 4p": 8, "O 2p": 6, "the rest": 12}, "shares_within_0.3_eV_of_the_conduction_band_bottom_percent": {"Y 4d": 79, "Br 4p": 10, "O 2p": 1, "the rest": 9}, "shares_of_the_highest_filled_state_percent": {"Y 4d": 78, "O 2p": 10, "Br 4p": 4, "the rest": 8}, "shares_of_the_lowest_empty_state_percent": {"Y 4d": 78, "Br 4p": 12, "O 2p": 1, "the rest": 10}}, "structure": {"cell": {"a": 16.691, "b": 3.913, "c": 10.774, "beta": 121.07}, "sites": [["Y", "4i", 0.0772, 0, 0.455], ["Y", "4i", 0.3694, 0, 0.2197], ["O", "4i", 0.0809, 0, 0.6683], ["Br", "4i", 0.1635, 0, 0.0137], ["Br", "4i", 0.2749, 0, 0.3838], ["Br", "4i", 0.4536, 0, 0.7677]], "relaxed_in": "r²SCAN+rVV10", "starting_structure": "a calculated one from the Alexandria database"}, "ground_state": {"method": "r²SCAN+rVV10", "program": "our DFT code", "energy_above_hull_meV_per_atom": 11, "magnetic_order": "none"}, "run_times": {"this_property": ["Our DFT code, r²SCAN+rVV10 single point with density of states (12 atoms, 7×7×7 k-mesh, 15×15×15 k-mesh for the density of states): 3.1 min on 16 vCPUs (Intel Xeon)."]}}